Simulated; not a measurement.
{"fragment": "Cl2", "formula": "Cl2", "face": "Mo₃Si(110)", "about": "Part of a network of reactions for the thermal atomic layer deposition of Mo3Si on itself. The slab was cut from the crystal at rev-vdW-DF2's lattice (a = 4.891 Å), and is 6.7 Å thick, with its lowest 44% of atoms held and Si outermost. In rev-vdW-DF2 it had the lowest surface energy of 15 endings of 5 low-index faces that aren't polar, each in its smallest cell, at chemical potentials midway between those of the film's equilibria with its two neighbouring solids. In rev-vdW-DF2's tests of this slab with Cl, CO and an adatom, a finer k-mesh than the energies' moved an energy of adsorption by up to 0.008 eV (0.5%), a wider cell (where the site was the same) by 0.005 eV (0.3%), and more held layers by 0.05 eV (3.1%), where the percentages are of those energies' mean size.", "method": "Plane-wave PAW DFT. rev-vdW-DF2 made the structures and vibrations, from starts that learned potentials proposed, and r²SCAN+rVV10, optB88-vdW and RPBE are single points on those structures. optB88-vdW is close kin to rev-vdW-DF2, so their agreement shows little, and RPBE has no dispersion, so it binds large fragments too weakly. A star marks what is adsorbed. Each fragment is alone in its cell on a clean face, where a film that grows is crowded and rough. Energies are electronic, with no zero-point energy unless they say so. The slab is Mo48Si24, with its lowest 32 atoms held, in a cell of 1.35 nm² by 22.5 Å, with a dipole correction. Its k-mesh is 2×2 shifted for structures and 3×3 shifted for energies, which are extrapolated from a Gaussian smearing of 0.2 eV. Each energy had a search for lower electronic states. rev-vdW-DF2's also tested for a magnet, and the other methods have spin only where it found one. Free molecules and solids were relaxed in rev-vdW-DF2 too, in cells and meshes of their own, and each method has one cutoff for them and the slab. Atoms count as bonded within 1.22 times the sum of their covalent radii plus 0.1 Å, and hollows of different stacking aren't told apart. Wavenumbers are with the slab held still, so by the reduced mass the stretch of a bond to one of its atoms is too low, by up to about half where that atom is much the lighter.", "search": "The learned potential PET-MAD relaxed 40 starts, which were made by docking it at random sites. Another learned potential relaxed 48 more starts. DFT relaxed 2 of the proposed structures.", "known_errors": ["Against 9 binding energies of H, O and small molecules on Ru, Rh and Ir, derived from measurements, the mean absolute error was 0.33 eV (29% of the mean size) in rev-vdW-DF2, 0.49 (43%) in r²SCAN+rVV10, 0.33 (29%) in optB88-vdW and 0.29 (25%) in RPBE. In rev-vdW-DF2, all of them were too strong. RPBE's error is mostly that of NH₃ and two alkanes, which it binds too weakly or not at all. In rev-vdW-DF2, 7 differences between them of over 0.2 eV (0.61 on average) were 25% off, and 100% had the right sign. So rev-vdW-DF2 missed our pass mark (0.2 eV and 25%, with differences under 50% off and 85% right in sign). Trends between faces are barely tested. No measured case had a halogen, a precursor or a large ligand, or was on Mo or a compound.", "A random 75 early fragments were searched again, about three times as hard and from another seed. In rev-vdW-DF2 that found a state over 0.1 eV lower (3% of a mean formation energy) in 6 of them, by at most 0.8 eV. The larger ones among them had had about 50 to 65 starts on PET-MAD, where later ones have 112."], "first_starts_that_became_something_else_on_PET-MAD": {"2 Cl*": 40}, "outcome": "No minimum was found in which it stays whole. In rev-vdW-DF2 the lowest of its starts relaxed to 2 Cl*.", "run_times": ["a search for a fragment's poses with the learned potential PET-MAD (74 atoms): 150 s on 16 vCPUs (AMD EPYC).", "relaxations with a learned potential, and not DFT (74 atoms): 10 s on one shared H100.", "rev-vdW-DF2 relaxation of a slab, 3 runs (72 to 74 atoms): 31 to 119 s each on 16 vCPUs (AMD EPYC).", "rev-vdW-DF2 single point on a slab, with a search for lower electronic states, 2 runs (72 atoms): 19 to 259 s each on 16 vCPUs (AMD EPYC).", "r²SCAN+rVV10 single point on a slab, with a search for lower electronic states (72 atoms): 95 s on 16 vCPUs (AMD EPYC).", "optB88-vdW single point on a slab, with a search for lower electronic states (72 atoms): 30 s on 16 vCPUs (AMD EPYC).", "RPBE single point on a slab, with a search for lower electronic states (72 atoms): 39 s on 16 vCPUs (AMD EPYC)."]}